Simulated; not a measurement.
{"formula": "Y2MgHfO6", "space_group": "P2_1/c", "property": "relaxed structure and formation energy", "method": {"name": "r²SCAN", "program": "dft", "known_error": "On oxides and halides in our tests, it missed measured formation enthalpies by 0.07 eV per atom and volumes by 1% on average. Its competing phases and elements may have used one too. Put on one zero, their energies agreed within 0.13 meV per atom in nine of ten, but about one magnetic run in fifty ended in another state."}, "notes": ["A learned potential took the relaxation's first steps, and DFT finished it. No distortion of lower symmetry was looked for, except any that an order of spins or orbitals brings, so the crystal may be unstable against one.", "The values with spin–orbit coupling rest on a further run, with no atom moved. All the others leave it out.", "The hull is built from a list of measured and predicted phases of these elements, in the same method. Most of those were relaxed by a learned potential and then loosely by DFT, which in a few left the potential's cell as it was.", "In our tests the cohesive energies of 22 transition metals missed by 0.4 eV per atom on average, and a compound carries its elements' errors in proportion.", "A label such as O1 counts that element's sites, in the structure's order.", "Our list of phases has no other structure of this formula, so none was compared.", "The gap in r²SCAN is typically 20 to 30% too narrow, by our tests."], "values": {"formation_energy_eV_per_atom": -3.657, "energy_above_hull_meV_per_atom": 37, "cohesive_energy_eV_per_atom": 6.99, "band_gap_eV": 5.32, "gap_is_direct": false, "least_direct_gap_eV": 5.59, "density_g_per_cm3": 6.54, "volume_Å3_per_atom": 12.09, "magnetic_order": "none", "formation_energy_with_spin_orbit_eV_per_atom": -3.657, "band_gap_with_spin_orbit_eV": 5.31, "least_direct_gap_with_spin_orbit_eV": 5.57, "dimensions_of_bonding": 3, "is_polar": false, "nearest_neighbours_Å": {"Hf–O": 2.06, "Mg–O": 2.08, "Y–O": 2.23}, "neighbours": {"Y": "8 O at 2.23 to 2.93 Å [1 more O at 3.34 Å]", "Mg": "6 O (4 at 2.08 and 2 at 2.15 Å) [MgO₆ octahedron, angles 86 to 94°]", "Hf": "6 O (2 at 2.06 and 4 at 2.08 Å) [HfO₆ octahedron]", "O1": "1 Hf at 2.06 Å, 1 Mg at 2.08 Å and 3 Y (1 at 2.27, 1 at 2.54 and 1 at 2.78 Å)", "O2": "1 Mg at 2.08 Å, 1 Hf at 2.08 Å and 3 Y (1 at 2.26, 1 at 2.50 and 1 at 2.93 Å)", "O3": "1 Hf at 2.08 Å, 1 Mg at 2.15 Å and 2 Y at 2.23 and 2.32 Å"}, "shortest_distances_of_other_pairs_Å": {"Y–Mg": 3.15, "Y–Hf": 3.19, "Y–Y": 3.76, "Mg–Hf": 3.92}, "lowest_mixture_of_other_formulas": [{"formula": "Y4Hf3O12", "space_group": "P-1", "share_of_atoms": 0.633, "formation_energy_eV_per_atom": -3.875, "structure_is_from": "our own calculations"}, {"formula": "MgO", "space_group": "Fm-3m", "share_of_atoms": 0.2, "formation_energy_eV_per_atom": -2.973, "structure_is_from": "the Materials Project"}, {"formula": "Y2O3", "space_group": "Ia-3", "share_of_atoms": 0.167, "formation_energy_eV_per_atom": -3.871, "structure_is_from": "the Materials Project"}], "energy_above_that_mixture_meV_per_atom": 37}, "structure": {"cell": {"a": 5.397, "b": 5.677, "c": 9.487, "beta": 123.67}, "sites": [["Y", "4e", 0.225, 0.0629, 0.7466], ["Mg", "2a", 0, 0, 0], ["Hf", "2d", 0.5, 0, 0.5], ["O", "4e", 0.1295, 0.1941, 0.4373], ["O", "4e", 0.2372, 0.6985, 0.4295], ["O", "4e", 0.3808, 0.0547, 0.2526]], "relaxed_in": "r²SCAN", "before_relaxation": {"source": "a guess, made by putting other elements into a known structure and scaling its cell", "space_group": "P2_1/c", "cell": {"a": 5.467, "b": 5.77, "c": 9.581, "beta": 124.42}, "sites": [["Y", "4e", 0.2284, 0.0659, 0.747], ["Mg", "2a", 0, 0, 0], ["Hf", "2d", 0.5, 0, 0.5], ["O", "4e", 0.1469, 0.1895, 0.4453], ["O", "4e", 0.2494, 0.7057, 0.4364], ["O", "4e", 0.3712, 0.0431, 0.2573]]}}, "notes_on_the_results": {"notes": ["Through its 8 O, Y shares faces with 1 Mg and 1 Hf, edges with 4 Y, 2 Mg and 2 Hf, and corners with 6 Y, 1 Mg and 1 Hf. Through its 6 O, Mg shares faces with 2 Y, edges with 4 Y, and corners with 2 Y and 6 Hf. Through its 6 O, Hf shares faces with 2 Y, edges with 4 Y, and corners with 2 Y and 6 Mg.", "The formation energy is relative to hcp Y (ferromagnetic in r²SCAN, unlike the real metal; the moments lower that metal by about 40 meV per Y atom), hcp Mg, hcp Hf and O₂ molecules.", "No moments survive from a start with parallel spins.", "The band gap is indirect, from Γ to the zone-boundary point k = (0.5, 0, 0). The least direct gap lies at the zone-boundary point k = (0.5, 0, 0). Here k is in the reciprocal axes of the conventional cell."]}, "run_times": {"relaxation_and_ground_state": ["The learned potential PET-MAD, first guess at the structure, which DFT may not use (20 atoms): 12 s on 4 vCPUs (AMD EPYC).", "r²SCAN single point, 2 runs (20 atoms): 10 s (24 k-points) and 23 s (36 k-points, spin-polarised) on 4 vCPUs (AMD EPYC).", "r²SCAN single point (20 atoms, 160 k-points): 11 s on 16 vCPUs (AMD EPYC).", "r²SCAN relaxation (20 atoms, 36 k-points, 5 steps): 10 s on 16 vCPUs (AMD EPYC).", "r²SCAN single point with band energies (20 atoms, 36 k-points, bands at 98 k-points): 13 s on 16 vCPUs (AMD EPYC).", "r²SCAN single point with band energies (20 atoms, 36 k-points, bands at 22 k-points): 17 s on 4 vCPUs (AMD EPYC).", "r²SCAN+SOC single point with band energies (20 atoms, 24 k-points, bands at 14 k-points): 15 s on 16 vCPUs (AMD EPYC).", "Together these used 17 vCPU-minutes."]}}